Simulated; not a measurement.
{"formula": "Zr3AlN", "space_group": "Cmcm", "property": "core-level shift in X-ray photoemission", "of": {"line": "Zr 3d", "reference": "zirconium, in space group 194"}, "method": {"name": "r²SCAN without spin–orbit coupling, with a core electron lifted to the Fermi level on one atom in a supercell of 50 atoms, and the valence electrons relaxed (ΔSCF). Our own script subtracts the reference crystal's result", "program": "VASP 6.6.1", "known_error": "In our tests on 43 lines of metals it missed the measured shifts by 0.3 eV on average, and Pd's and Pt's in intermetallics were about 0.6 too high."}, "notes": ["The sites of Zr are numbered as the structure lists them, and a value without a site is the mean over its atoms.", "A positive shift is a higher binding energy than the reference's. The initial-state part is from the level's depth in the ground state, and the screening part is positive where the hole is screened less well than in the reference. Satellites, vibrations and surfaces are left out.", "The level's depth is from the crystal's own cell, and the screening part from two runs of the supercell with the same settings, with the hole and without. There the hole's atom is a species of its own, and the others may have softer PAW files.", "The reference was calculated at its measured structure."], "structure": {"cell": {"a": 3.37, "b": 11.54, "c": 8.996}, "sites": [["Zr", "4c", 0, 0.0451, 0.25], ["Zr", "8f", 0, 0.3733, 0.0422], ["Al", "4c", 0, 0.7474, 0.25], ["N", "4a", 0, 0, 0]], "relaxed_in": "r²SCAN", "starting_structure": "a calculated one from the Materials Project"}, "values": {"binding_energy_from_the_fermi_level_eV": 178.82, "binding_energy_shift_eV": 0.02, "initial_state_part_eV": -0.13, "screening_part_eV": 0.15, "binding_energy_from_the_fermi_level_by_site_eV": {"Zr1": 178.88, "Zr2": 178.79}, "binding_energy_shift_by_site_eV": {"Zr1": 0.08, "Zr2": -0.01}, "initial_state_part_by_site_eV": {"Zr1": -0.06, "Zr2": -0.17}, "screening_part_by_site_eV": {"Zr1": 0.13, "Zr2": 0.16}, "counted_from": "the Fermi level", "reference_counted_from": "the Fermi level"}, "ground_state": {"method": "r²SCAN", "program": "our DFT code", "energy_above_hull_meV_per_atom": 0, "magnetic_order": "none"}, "run_times": {"this_property": ["VASP, r²SCAN ground state with its core levels, 2 runs: 45 s (2 atoms, 5,733 k-points) and 1.9 min (10 atoms, 576 k-points) on 16 vCPUs (AMD EPYC).", "VASP, r²SCAN ΔSCF core-level binding energy from a ground state and a core-hole run, 3 runs: from 9.2 min (36 atoms, 48 k-points) to 14 min (50 atoms, 36 k-points) on 16 vCPUs (AMD EPYC), summing to 32 min.", "Together these used 9.2 vCPU-hours.", "Its runs, timed or not, include those on its reference."]}}